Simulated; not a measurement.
{"formula": "AuSn5Se4", "space_group": "I4/mmm", "property": "Mössbauer parameters", "of": {"nucleus": "197Au"}, "method": {"name": "r²SCAN+rVV10", "program": "dft", "known_error": "In our tests on ten salts, and no alloy, its splittings missed the measured ones by 0.4 mm/s on average, and by as much where they were small."}, "notes": ["The parameters are for atoms at rest. They are calculated with harder PAW data than usual. Velocities are for the γ ray of 77.3 keV.", "Spin–orbit coupling is left out, which can move the gradients at and beside Au and Sn. In our tests it moved some heavy elements' by next to nothing, and Bi's in Bi₂Se₃ by over half.", "The line was fitted to shifts from −1.47 to +2.45 mm/s, so one outside that range may be further off."], "caution": "Some of these results are doubtful; see the notes after them.", "values": {"sites": {"Au": {"isomer_shift_mm_per_s": null, "quadrupole_splitting_mm_per_s": null}}}, "structure": {"cell": {"a": 4.171, "c": 29.447}, "sites": [["Au", "2a", 0, 0, 0], ["Sn", "2b", 0, 0, 0.5], ["Sn", "4e", 0, 0, 0.0952], ["Sn", "4e", 0, 0, 0.2999], ["Se", "4e", 0, 0, 0.196], ["Se", "4e", 0, 0, 0.3983]], "relaxed_in": "r²SCAN+rVV10", "starting_structure": "a calculated one from the Alexandria database"}, "ground_state": {"method": "r²SCAN+rVV10", "program": "dft", "energy_above_hull_meV_per_atom": 57, "magnetic_order": "none"}, "notes_on_the_results": {"notes": ["At Au the isomer shift comes out as +4.39 mm/s.", "At Au the quadrupole splitting comes out as 0.32 mm/s in size. That isn't given as a value, since a coarser mesh of k-points changes it by 0.14 mm/s.", "The isomer shift is against a source in Pt, from the density at the nucleus by a straight line that is fitted to the measured shifts of 12 sites. It misses those by nearly a fifth of their range, so the shift isn't given as a value."]}, "run_times": {"this_property": ["r²SCAN+rVV10 single point with electric field gradients, 2 runs (10 atoms, 800 eV cutoff): 29 s (675 k-points) and 49 s (1,600 k-points) on 16 vCPUs (AMD EPYC)."]}}